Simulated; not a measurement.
{"formula": "La3IrTe2", "space_group": "Fddd", "property": "relaxed structure and formation energy", "method": {"name": "r²SCAN+rVV10", "program": "our DFT code"}, "notes": ["A learned potential took the relaxation's first steps, and DFT finished it. No distortion of lower symmetry was looked for, except any that an order of spins or orbitals brings, so the crystal may be unstable against one.", "The values with spin–orbit coupling rest on a further run, with no atom moved. All the others leave it out. In our tests on six compounds, our DFT code and VASP differed by 0.01 eV per atom on average in the coupling's effect on the formation energy.", "The hull is built from a list of measured and predicted phases of these elements, in the same method. Most of those were relaxed by a learned potential and then loosely by DFT, which in a few left the potential's cell as it was.", "In our tests the cohesive energies of 22 transition metals missed by 0.4 eV per atom on average, and a compound carries its elements' errors in proportion.", "The states at the Fermi level are averaged over about 0.1 eV.", "A label such as La1 counts that element's sites, in the structure's order.", "The formation energy is relative to double hcp La, fcc Ir and trigonal Te.", "Our list of phases has no other structure of this formula, so none was compared."], "values": {"formation_energy_eV_per_atom": -1.498, "energy_above_hull_meV_per_atom": 2, "cohesive_energy_eV_per_atom": 5.71, "band_gap_eV": 0.0, "states_at_fermi_level_per_eV_per_atom": 0.59, "unenhanced_sommerfeld_coefficient_mJ_per_K2_per_mol_of_atoms": 1.4, "density_g_per_cm3": 7.55, "volume_Å3_per_atom": 31.67, "magnetic_order": "none", "formation_energy_with_spin_orbit_eV_per_atom": -1.486, "band_gap_with_spin_orbit_eV": 0.0, "states_at_fermi_level_with_spin_orbit_per_eV_per_atom": 0.52, "dimensions_of_bonding": 3, "is_polar": false, "nearest_neighbours_Å": {"La–Ir": 2.79, "La–Te": 3.24}, "neighbours": {"La1": "2 Ir at 2.86 Å (100° apart), 4 Te (2 at 3.27 and 2 at 3.34 Å) and 1 La at 3.69 Å", "La2": "2 Ir at 2.79 and 3.16 Å, 4 Te at 3.24 to 3.37 Å and 3 La (1 at 3.93, 1 at 4.04 and 1 at 4.12 Å)", "Ir": "6 La (2 at 2.79, 2 at 2.86 and 2 at 3.16 Å) [octahedron, uneven bonds, angles 80 to 96°]", "Te1": "6 La (2 at 3.26, 2 at 3.27 and 2 at 3.35 Å) [TeLa₆ octahedron, angles 77 to 99°]", "Te2": "6 La (2 at 3.24, 2 at 3.34 and 2 at 3.37 Å) [TeLa₆ octahedron, angles 77 to 105°]"}, "lowest_mixture_of_other_formulas": [{"formula": "La6IrTe5", "space_group": "C2/m", "share_of_atoms": 0.8, "formation_energy_eV_per_atom": -1.688, "structure_is_by_analogy": true}, {"formula": "LaIr", "space_group": "P6_3/mmc", "share_of_atoms": 0.2, "formation_energy_eV_per_atom": -0.748, "structure_is_from": "Alexandria"}], "energy_above_that_mixture_meV_per_atom": 2}, "structure": {"origin_choice": 2, "cell": {"a": 8.997, "b": 12.964, "c": 26.07}, "sites": [["La", "16e", 0.3301, 0.125, 0.125], ["La", "32h", 0.0993, 0.3675, 0.2172], ["Ir", "16g", 0.125, 0.125, 0.0411], ["Te", "16g", 0.125, 0.125, 0.381], ["Te", "16g", 0.125, 0.125, 0.5473]], "relaxed_in": "r²SCAN+rVV10", "before_relaxation": {"source": "a calculated one from the Alexandria database", "space_group": "Fddd", "origin_choice": 2, "cell": {"a": 9.074, "b": 12.899, "c": 26.251}, "sites": [["La", "16e", 0.3345, 0.125, 0.125], ["La", "32h", 0.1023, 0.365, 0.2164], ["Ir", "16g", 0.125, 0.125, 0.0412], ["Te", "16g", 0.125, 0.125, 0.3806], ["Te", "16g", 0.125, 0.125, 0.5469]]}}, "notes_on_the_results": {"notes": ["Through its 4 Te, each La shares edges with 5 La, and corners with 10 La (La–Te–La 77 to 177°). That count leaves out Ir.", "No lower state came from starting with parallel or opposed spins."], "on_the_method": {"known_error": "On compounds with a large volume per atom in our tests, it missed measured formation enthalpies by 0.06 eV per atom and volumes by 1.7% on average. Its competing phases and elements may have used any of our builds. Put on one zero, their energies agreed within 0.13 meV per atom in nine of ten, but about one magnetic run in fifty ended in another state."}}, "run_times": {"relaxation_and_ground_state": ["The learned potential PET-MAD, first guess at the structure, which DFT may not use (24 atoms): 17 s on 4 vCPUs (AMD EPYC).", "Our DFT code, r²SCAN+rVV10 single point, 12 runs: from 12 s (24 atoms, 48 k-points, light settings) to 2.5 min (48 atoms, 24 k-points, spin-polarised, light settings) on 16 vCPUs, summing to 8.9 min.", "Our DFT code, r²SCAN+rVV10 relaxation (24 atoms, 48 k-points, 7 steps): 38 s on 16 vCPUs (Intel Xeon).", "Our DFT code, r²SCAN+rVV10 single point with band energies (24 atoms, 75 k-points, bands at 68 k-points): 33 s on 16 vCPUs (AMD EPYC).", "Our DFT code, r²SCAN+rVV10 single point with density of states (24 atoms, 32 k-points, 256-point k-mesh for the density of states): 47 s on 16 vCPUs (Intel Xeon).", "Our DFT code, r²SCAN+rVV10+SOC single point with density of states (24 atoms, 32 k-points, 256-point k-mesh for the density of states): 3.0 min on 16 vCPUs (Intel Xeon).", "Together these used 3.7 vCPU-hours."]}}